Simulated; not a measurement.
{"formula": "Na3PaSe4", "space_group": "Cmmm", "property": "spin–orbit splittings at the band edges", "method": {"name": "r²SCAN with spin–orbit coupling", "program": "dft", "known_error": "In our tests on 11 semiconductors with no atom heavier than tellurium, r²SCAN's split-off energies were typically 5% under the measured ones (in Carrier and Wei, arXiv:cond-mat/0403409), while its gaps are usually too narrow, and its spin splittings have had only one test against measurement (Sakano et al., arXiv:1205.3005)."}, "notes": ["The bands, and so the gap, were made self-consistent with spin–orbit coupling, with no atom moved.", "The crystal has an inversion, which with time reversal keeps every level twofold, so no band's spins are split.", "Coordinates of k are in the reciprocal axes of the conventional cell.", "The remaining notes are on the crystal's structure and ground state.", "Few compounds of Pa have been made, so a missing competing phase is likelier than usual.", "The gap in r²SCAN+rVV10 is typically 20 to 30% too narrow, by our tests.", "With spin–orbit coupling a gap in r²SCAN+rVV10 is usually too narrow, so it needn't be nearer the real one than the gap without."], "caution": "The crystal's structure or ground state is in some doubt; see the notes after the results.", "structure": {"cell": {"a": 8.341, "b": 11.581, "c": 4.211}, "sites": [["Na", "2a", 0, 0, 0], ["Na", "4f", 0.25, 0.25, 0.5], ["Pa", "2b", 0.5, 0, 0], ["Se", "4h", 0.2702, 0, 0.5], ["Se", "4i", 0, 0.2679, 0]], "relaxed_in": "r²SCAN+rVV10", "starting_structure": "a calculated one from the Open Quantum Materials Database"}, "values": {"r²SCAN_gap_without_the_coupling_eV": 1.41, "r²SCAN_gap_with_the_coupling_eV": 1.2, "valence_top_at": "near k = (0, 0.48, 0)", "conduction_bottom_at": "zone-boundary point k = (0, 1, 0.5)", "valence_spin_splitting_meV": 0, "valence_spin_splitting_coefficient_α_eV_Å": 0, "conduction_spin_splitting_meV": 0, "conduction_spin_splitting_coefficient_α_eV_Å": 0}, "ground_state": {"method": "r²SCAN+rVV10", "program": "dft", "energy_above_hull_meV_per_atom": 28, "magnetic_order": "none"}, "notes_on_the_results": {"notes": ["Without the coupling, the conduction edge at the zone-boundary point k = (0, 1, 0.5) has three levels within 330 meV. With it, the second pair of levels there lies 486 meV higher than the first, and the third 697 meV higher. The closest fit to one threefold level has a split-off energy of 545 meV. That doesn't count as a value, since they may be unrelated f levels of Pa.", "Without the coupling, the valence edge isn't a threefold level that lies clear of the other bands, so it gets no split-off energy.", "The remaining notes are on the crystal's structure and ground state.", "The crystal lies 28 meV per atom above another structure of this formula, one built by analogy with a form of Li₃PaSe₄, in space group P2/c."]}, "run_times": {"this_property": ["r²SCAN single point, 2 runs (8 atoms): 13 s (54 k-points) and 15 s (224 k-points) on 4 vCPUs (Intel Xeon).", "r²SCAN single point with band energies, 2 runs (8 atoms, 54 k-points): 12 s (bands at 22 k-points) and 19 s (bands at 78 k-points) on 4 vCPUs (Intel Xeon).", "r²SCAN+SOC single point with band energies (8 atoms, 54 k-points, with a search for the band edges over many further k-points): 9 s on 16 vCPUs (Intel Xeon).", "Together these used 6.3 vCPU-minutes."]}}